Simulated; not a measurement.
{"formula": "Ti3Co20B6", "space_group": "Fm-3m", "property": "thermal expansion", "method": {"name": "the quasi-harmonic approximation to first order (Grüneisen's relation), by finite displacements in r²SCAN", "program": "The DFT code for the forces and stresses, with our own scripts for the phonons and their sums", "known_error": "In our test of r²SCAN on 24 metals, mostly elements, the mean coefficient near 300 K was typically 10% from the measured one, and nine in ten were within 27%."}, "notes": ["The phonons are frozen waves at one special wavevector, in a supercell of 58 atoms, with the crystal pulled and pushed by up to 0.8%.", "The modes and the stiffness are kept as at 0 K, so above 300 K a real crystal's coefficient usually rises further than these do.", "The full quasi-harmonic approximation, which lets the crystal soften as it swells and here, as a simplification, takes each frequency as a straight line in the strain, is no surer than the first order.", "In our test, a finer set of wavevectors typically moved the Grüneisen parameter of a group of modes by under 0.1, but by up to 0.4, and its mean frequency by up to 6%.", "The listed modes are at the volume of 0 K, and their Grüneisen parameters are for pressure from all sides. A single mode's is less sure than a group's, above all at a low frequency.", "Left out are defects, melting and other changes of phase, and any anharmonicity beyond the modes' shift with strain.", "The spins are held in their order of 0 K at every temperature, so the change of volume as that order is lost, as in Invar, is left out too, as is their heat capacity.", "In our test the first-order coefficient in plain r²SCAN was 15% too low for Ti, and 11% for Cu.", "In our test of r²SCAN on magnetic metals, the mean coefficient was 1% too high for Fe, 18% too high for Co, 19% too low for Ni (against values from memory), and 2.4 times the measured one for Cr, which is near its Néel point.", "A mean coefficient is over the directions, and at one temperature unless a range is named. The bulk moduli are Reuss's bound. Those at 0 and 300 K are the static lattice's at those temperatures' volumes, so they have only the softening that comes from swelling. The modes are grouped by frequency, and their Grüneisen parameters are weighted by heat capacity. Those, the thermal pressures and any compliances are at the volume of 0 K with zero-point motion, and the mean coefficient is the thermal pressure over three times the modulus there.", "The remaining notes are on the crystal's structure and ground state.", "r²SCAN puts the magnetic metals Cr, Fe and Co too low in energy beside many of their compounds, so one that has been made can seem unstable, most of all where that element is among its competing phases.", "r²SCAN can give a metal moments that are too large, or that the real one lacks, and can choose the wrong order."], "values": {"mean_linear_expansion_at_300_K_1e-6_per_K": 9.2, "mean_linear_expansion_by_temperature_1e-6_per_K": {"100 K": 4.1, "200 K": 7.7, "300 K": 9.2, "400 K": 9.9, "500 K": 10.2, "700 K": 10.5, "1000 K": 10.7, "1300 K": 10.8}, "mean_linear_expansion_from_300_to_1000_K_1e-6_per_K": 10.3, "fully_quasi_harmonic_expansion_at_300_K_1e-6_per_K": 9.6, "mean_gruneisen_parameter_at_300_K": 1.71, "mean_frequency_by_third_of_the_modes_cm-1": {"lowest": 167, "middle": 240, "highest": 442}, "gruneisen_parameter_by_third_of_the_modes": {"lowest": 1.6, "middle": 1.9, "highest": 1.8}, "part_of_mean_expansion_by_third_of_the_modes_1e-6_per_K": {"lowest": 3.1, "middle": 3.5, "highest": 2.6}, "thermal_pressure_at_300_K_MPa_per_K": 6.2, "zero_point_swelling_percent_of_volume": 0.68, "volume_at_300_K_Å3_per_atom": 9.98, "density_at_300_K_g_per_cm3": 7.96, "static_bulk_modulus_GPa": 229, "bulk_modulus_at_0_K_GPa": 224, "bulk_modulus_at_300_K_GPa": 220, "heat_capacity_at_constant_pressure_at_300_K_J_per_K_mol_atoms": 21.9, "specific_heat_at_300_K_J_per_g_K": 0.458, "electrons_part_of_heat_capacity_J_per_K_mol_atoms": 0.5, "calculated_wavevectors": [{"at": "X", "modes_as_cm-1_and_gruneisen_parameter": [[110, 1.6], [110, 1.6], [112, 1.6], [118, 1.4], [118, 1.4], [138, 1.3], [144, 1.6], [144, 1.6], [147, 1.4], [147, 1.4], [166, 1.7], [168, 1.6], [168, 1.6], [168, 1.2], [171, 1.88], [171, 1.51], [179, 1.68], [179, 1.68], [180, 1.81], [192, 1.44], [194, 1.46], [196, 1.37], [196, 1.7], [200, 1.86], [203, 1.45], [204, 1.9], [204, 1.9], [207, 1.74], [207, 1.74], [214, 1.88], [217, 1.84], [218, 2.09], [219, 1.85], [221, 1.79], [221, 1.79], [221, 1.86], [221, 1.86], [221, 1.87], [223, 1.86], [225, 1.7], [229, 1.74], [229, 1.74], [236, 1.77], [240, 1.63], [240, 1.63], [244, 1.77], [247, 1.74], [252, 1.93], [252, 1.93], [255, 1.9], [255, 1.9], [256, 2.21], [264, 1.93], [266, 1.95], [266, 1.95], [267, 1.88], [273, 2.21], [273, 2.21], [279, 1.84], [279, 1.84], [282, 1.97], [284, 1.91], [297, 1.57], [302, 1.66], [307, 1.48], [308, 1.58], [308, 1.58], [311, 1.57], [318, 1.96], [438, 2.35], [461, 2.17], [461, 2.17], [465, 2.2], [475, 2.01], [479, 1.87], [550, 1.71], [552, 1.81], [552, 1.81], [553, 1.72], [559, 1.86], [559, 1.86], [570, 1.74], [570, 1.75], [571, 1.67], [571, 1.67], [578, 1.66], [578, 1.66]]}]}, "structure": {"cell": {"a": 10.459}, "sites": [["Ti", "4a", 0, 0, 0], ["Ti", "8c", 0.25, 0.25, 0.25], ["Co", "32f", 0.383, 0.383, 0.383], ["Co", "48h", 0, 0.1735, 0.1735], ["B", "24e", 0.2686, 0, 0]], "relaxed_in": "r²SCAN", "starting_structure": "a calculated one from the Materials Project"}, "ground_state": {"method": "r²SCAN", "program": "dft", "energy_above_hull_meV_per_atom": 77, "magnetic_order": "ferromagnetic"}, "notes_on_the_results": {"notes": ["The wavevectors were chosen by the learned potential PET-OMat, which gives 10.7 × 10⁻⁶/K for the mean coefficient at 300 K, on a structure that the potential relaxed and DFT didn't. In our tests on smaller cells such a set typically missed a denser one's mean coefficient by 1%, and one time in ten by 4%.", "No mode at these wavevectors has a negative Grüneisen parameter.", "In DFT the crystal has no imaginary mode at the wavevectors that were calculated for these numbers, near the volume that zero-point motion gives it. The electrons are smeared by 0.25 eV, which can hide an instability that comes from states near the Fermi level. The crystal is stable throughout the zone in the learned potential PET-OMat, on a structure that the potential relaxed and DFT didn't.", "A separate calculation of its harmonic spectrum, by frozen waves, found no imaginary mode at its own wavevectors."]}, "run_times": {"this_property": ["The learned potential PET-OMat, relaxation, and quasi-harmonic phonons in supercells (29-atom unit cell): 2.3 min on 4 vCPUs (Intel Xeon).", "r²SCAN single point, 12 runs (29 atoms, 5×5×5 k-mesh, spin-polarised): 72 to 97 s each on 4 vCPUs (Intel Xeon), summing to 18 min.", "r²SCAN single point, 16 runs (58 atoms, 60 k-points, spin-polarised): 7.3 to 15 min each on 16 vCPUs (Intel Xeon), summing to 3.0 h.", "Together these used 49 vCPU-hours."]}}